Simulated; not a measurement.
{"material": "amorphous Si₈₆Ti₁₄ oxide", "family": "silicate glasses and oxynitrides", "design": {"base": "Si", "second": "Ti", "second_percent": 14, "third": null, "third_percent": 0, "fourth": null, "fourth_percent": 0, "nitrogen": 0}, "nominal_atomic_percent": {"O": 66.67, "Si": 28.67, "Ti": 4.67}, "method": "One cell of this glass, which learned potentials quenched from the melt and DFT then relaxed. One cell's values scatter about the glass's. Springs kept the hot anions from pairing. So fast a quench leaves more disorder than a real glass has, and the composition may really crystallise or unmix. VASP then calculated the cells in r²SCAN+rVV10 at one k-point, without spin. A cell counts as relaxed if no force is over 0.15 eV/Å. A learned potential proposes how the ions follow a strain or a field, and directions in which it slides are pinned. That can leave one cell's modulus a fifth too high. The moduli are Voigt's averages, an upper bound. Neighbours are counted within 1.32 times the cation's usual distance to its three nearest anions, and their means are over the cations. The mean bond length averages each kind of bond's median. The formation energy is from the elements' crystals and molecules, whose runs had their own cutoff and k-meshes, with no correction. The electrons' responses are plain r²SCAN's. The spectrum is of independent electrons on a finer mesh, with the empty bands raised by HSE06's shift. Tauc's line is fitted where α is 30,000 to 100,000 per cm, and no gap is given where it ends well below the cells' lowest transitions. The index is at 633 nm, from ε∞ in a finite field, with that spectrum's dispersion.", "check_against_measurements": {"summary": "Against measurements on dense films and bulk glasses of oxides and oxynitrides, this method's mean error, and its root-mean-square error in a change, were: density 1% low and 5% (45 cases); Young's modulus 18% low and 21% (29 cases); index 1% high and 3% (34 cases); dielectric constant κ 3% low and 37% (76 cases); Tauc gap 13% low and 23% (31 cases, and 1 with no value). Over amorphous materials of all sorts, they were 1% high and 2% for 50 bond lengths, and 1% high and 13% for 53 coordination numbers. No formation energy or thermal conductivity was compared.", "properties": {"density": {"bar": "met", "least_change_taken_as_resolved": "12%"}, "Young's modulus": {"bar": "missed, with an error in a change of 21% (23% among films), against a bar of 11% and 64% for predicting no change", "least_change_taken_as_resolved": "26%"}, "refractive index": {"bar": "missed, with an error in a change of 4.1% among films, against a bar of 3.5% and 19% for predicting no change", "least_change_taken_as_resolved": "7%"}, "dielectric constant κ": {"bar": "missed, with an error in a change of 37% (45% among films), against a bar of 15% and 90% for predicting no change", "least_change_taken_as_resolved": "57%"}, "Tauc gap": {"bar": "missed, with an error in a change of 23%, against a bar of 9% and 39% for predicting no change", "least_change_taken_as_resolved": "26%"}, "mean bond length": {"bar": "missed, with an error in a change of 2.7% among films, against a bar of 2% and 22% for predicting no change", "least_change_taken_as_resolved": "4%"}, "mean coordination number": {"bar": "missed, with an error in a change of 13% (15% among films), against a bar of 10% and 69% for predicting no change", "least_change_taken_as_resolved": "17%"}}}, "atoms_in_the_cell": {"O": 66, "Si": 28, "Ti": 5}, "density_g_per_cm3": 2.366, "youngs_modulus_gpa": 60.966, "mean_coordination": 4.0, "mean_bond_length_angstrom": 1.651, "formation_energy_ev_per_atom": -3.01, "bulk_modulus_gpa": 42.38, "shear_modulus_gpa": 24.188, "failures": [], "structure_from_the_learned_potential": {"cubic_cell_side_angstrom": 11.339, "positions_angstrom": {"O": [[10.193, 0.853, 1.673], [4.079, 3.038, 2.776], [1.384, 4.641, 10.117], [2.112, 4.27, 7.46], [6.016, 4.031, 8.501], [1.634, 7.263, 3.435], [7.165, 11.198, 8.025], [7.024, 10.385, 4.457], [6.386, 7.449, 2.327], [1.338, 2.559, 5.613], [10.919, 5.606, 3.977], [5.91, 4.88, 1.805], [1.247, 1.823, 8.545], [6.381, 1.617, 5.766], [0.061, 6.739, 6.246], [1.82, 10.824, 9.285], [8.872, 10.073, 6.29], [8.965, 6.05, 5.77], [5.399, 9.785, 2.445], [2.506, 7.61, 5.929], [8.181, 7.153, 9.865], [1.632, 6.584, 8.316], [9.16, 9.95, 9.084], [4.067, 0.083, 5.771], [1.454, 11.332, 5.897], [5.37, 0.804, 3.427], [10.692, 3.067, 0.291], [10.634, 4.184, 6.248], [11.204, 9.374, 10.5], [2.786, 0.822, 3.565], [10.305, 1.633, 6.858], [4.08, 7.854, 1.214], [7.301, 2.059, 9.392], [3.746, 10.321, 11.231], [4.206, 7.799, 3.848], [7.875, 5.772, 3.457], [3.345, 1.414, 10.132], [4.227, 1.1, 1.177], [4.034, 2.711, 5.886], [5.865, 8.516, 10.187], [6.465, 6.809, 5.434], [3.759, 5.254, 9.239], [9.464, 10.389, 3.49], [2.714, 8.187, 10.001], [5.722, 0.345, 10.318], [7.332, 8.617, 7.875], [6.61, 3.116, 3.542], [9.189, 10.013, 0.648], [8.499, 8.213, 4.428], [5.056, 1.286, 7.939], [1.042, 1.177, 11.248], [6.679, 4.252, 5.852], [2.063, 4.857, 4.333], [2.534, 9.671, 4.274], [8.087, 4.513, 10.074], [4.858, 5.055, 4.174], [10.06, 0.582, 10.448], [5.958, 6.573, 8.546], [0.838, 8.85, 7.639], [8.073, 6.034, 0.869], [4.534, 5.424, 6.735], [0.938, 5.224, 1.789], [8.592, 3.535, 7.714], [8.674, 2.734, 5.177], [7.549, 0.074, 2.1], [10.268, 5.784, 10.895]], "Si": [[6.301, 0.888, 8.906], [4.291, 0.483, 11.05], [4.05, 1.414, 2.731], [2.191, 5.15, 8.811], [7.944, 6.752, 4.757], [10.497, 5.627, 5.54], [7.056, 6.013, 2.078], [8.658, 5.873, 10.727], [2.692, 8.068, 4.373], [4.989, 8.219, 2.496], [1.086, 5.716, 3.343], [5.343, 3.996, 3.037], [7.081, 2.892, 5.068], [10.81, 1.449, 0.273], [9.863, 10.291, 10.504], [2.71, 11.159, 4.879], [1.281, 7.443, 6.987], [6.849, 7.753, 9.151], [8.186, 9.987, 7.785], [9.123, 10.984, 1.985], [5.055, 5.296, 8.294], [7.518, 3.568, 8.908], [5.628, 5.431, 5.537], [1.818, 1.02, 9.818], [4.871, 1.391, 6.332], [9.541, 3.016, 6.522], [8.515, 9.799, 4.709], [6.35, 10.926, 3.089]], "Ti": [[0.759, 1.394, 6.825], [4.176, 8.63, 10.924], [2.578, 3.824, 5.769], [0.214, 4.679, 0.176], [1.28, 9.148, 9.386]]}}, "structure_relaxed_by_dft": {"cubic_cell_side_angstrom": 11.348, "positions_angstrom": {"O": [[10.241, 0.83, 1.696], [3.94, 3.089, 2.926], [1.292, 4.593, 10.036], [2.103, 4.191, 7.382], [6.237, 4.14, 8.58], [1.773, 7.246, 3.365], [6.95, 11.015, 8.134], [6.974, 10.454, 4.444], [6.472, 7.511, 2.123], [1.364, 2.423, 5.562], [10.941, 5.793, 3.884], [5.671, 5.02, 1.967], [1.103, 1.869, 8.494], [6.384, 1.596, 5.744], [0.222, 6.577, 6.301], [1.798, 10.9, 9.131], [8.724, 10.034, 6.359], [9.062, 6.122, 5.754], [5.45, 9.837, 2.369], [2.635, 7.54, 5.867], [8.11, 7.081, 10.078], [1.935, 6.512, 8.285], [9.065, 9.934, 9.148], [4.068, 0.098, 5.778], [1.45, 11.22, 5.886], [5.339, 0.852, 3.327], [10.702, 3.062, 0.308], [10.683, 4.12, 5.969], [11.221, 9.442, 10.439], [2.757, 0.786, 3.576], [10.297, 1.572, 6.668], [4.09, 7.966, 1.136], [7.46, 1.996, 9.179], [3.735, 10.494, 11.202], [4.345, 7.788, 3.759], [7.782, 5.805, 3.504], [3.255, 1.524, 10.052], [4.043, 1.308, 1.151], [4.054, 2.734, 5.876], [5.976, 8.8, 10.309], [6.501, 6.8, 5.555], [3.766, 4.865, 9.325], [9.436, 10.419, 3.553], [2.782, 8.326, 9.935], [5.69, 0.645, 10.39], [7.317, 8.441, 7.993], [6.484, 3.196, 3.574], [9.224, 10.0, 0.696], [8.413, 8.251, 4.424], [5.063, 1.358, 7.937], [0.993, 1.139, 11.187], [6.689, 4.231, 5.918], [1.974, 4.809, 4.291], [2.662, 9.634, 4.259], [8.386, 4.405, 10.008], [4.741, 5.065, 4.415], [9.983, 0.587, 10.48], [5.698, 6.625, 9.106], [0.94, 8.736, 7.616], [7.977, 5.654, 0.911], [4.656, 5.526, 6.976], [1.01, 5.208, 1.736], [8.736, 3.558, 7.586], [8.636, 2.727, 5.05], [7.586, 0.131, 2.1], [10.288, 5.851, 11.065]], "Si": [[6.291, 0.916, 8.908], [4.213, 0.677, 11.042], [3.97, 1.47, 2.738], [2.237, 5.0, 8.78], [7.943, 6.772, 4.804], [10.575, 5.649, 5.46], [6.986, 5.985, 2.103], [8.683, 5.764, 10.824], [2.831, 8.031, 4.32], [5.069, 8.266, 2.388], [1.115, 5.747, 3.277], [5.18, 4.08, 3.185], [7.042, 2.904, 5.057], [10.794, 1.438, 0.273], [9.836, 10.294, 10.532], [2.726, 11.12, 4.88], [1.456, 7.338, 6.978], [6.807, 7.761, 9.379], [8.063, 9.884, 7.864], [9.149, 10.994, 2.023], [5.101, 5.262, 8.524], [7.718, 3.541, 8.829], [5.642, 5.44, 5.71], [1.744, 1.064, 9.737], [4.872, 1.408, 6.328], [9.587, 2.99, 6.339], [8.441, 9.829, 4.744], [6.353, 10.994, 3.047]], "Ti": [[0.729, 1.291, 6.775], [4.216, 8.81, 10.894], [2.531, 3.748, 5.69], [0.221, 4.664, 0.163], [1.306, 9.209, 9.333]]}}, "run_times": ["melt and quench on the learned potential PET-MAD-S 1.6 (with VASP's single points, to correct its pressure), 6 runs (99 to 102 atoms): 4,666 to 8,070 s each on 4 vCPUs (AMD EPYC).", "r²SCAN+rVV10 relaxation in VASP, 6 runs (99 to 102 atoms): 449 to 2,709 s each on 16 vCPUs (AMD EPYC, Intel Xeon).", "r²SCAN response to a field in VASP, 4 runs (99 to 102 atoms): 1,548 to 2,677 s each on 16 vCPUs (AMD EPYC).", "r²SCAN response to a field in VASP (again, by damped steps, as the Born charges had missed their sum rule), 2 runs (99 to 102 atoms): 2,260 to 3,185 s each on 16 vCPUs (AMD EPYC).", "r²SCAN+rVV10 force constants in VASP, 4 runs (99 to 102 atoms): 777 to 1,335 s each on 16 vCPUs (AMD EPYC).", "r²SCAN+rVV10 elastic constants in VASP, 6 runs (99 to 102 atoms): 764 to 1,533 s each on 16 vCPUs (AMD EPYC, Intel Xeon).", "HSE06 levels in VASP, 4 runs (99 to 102 atoms): 205 to 268 s each on 16 vCPUs (AMD EPYC, Intel Xeon).", "r²SCAN optical spectrum in VASP, 4 runs (99 to 102 atoms): 366 to 877 s each on 16 vCPUs (AMD EPYC, Intel Xeon)."]}